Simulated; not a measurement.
{"formula": "SrTaO2N", "space_group": "Pmn2_1", "property": "band gap", "method": {"name": "HSE06, without phonons or spin–orbit coupling, but for the values that name the coupling", "program": "dft", "known_error": "In our tests on 25 oxides of early transition metals to which it gave 2 to 4 eV, HSE06 missed the measured gap, mostly an edge of absorption, by 0.4 eV on average, and was usually too wide."}, "notes": ["The change that spin–orbit coupling makes to the gap is from HSE06 made self-consistent with it."], "structure": {"cell": {"a": 7.916, "b": 5.768, "c": 5.748}, "sites": [["Sr", "2a", 0, 0.23, 0], ["Sr", "2a", 0, 0.7669, 0.4982], ["Ta", "4b", 0.2486, 0.2688, 0.493], ["O", "2a", 0, 0.2311, 0.5559], ["O", "2a", 0, 0.7702, 0.9623], ["O", "4b", 0.2262, 0.9979, 0.2665], ["N", "4b", 0.2264, 0.4997, 0.2566]], "relaxed_in": "r²SCAN", "starting_structure": "a calculated one from the Open Quantum Materials Database"}, "values": {"band_gap_eV": 2.16, "gap_type": "direct", "valence_top_at": "Γ", "conduction_bottom_at": "Γ", "least_direct_gap_eV": 2.16, "band_gap_with_spin_orbit_eV": 2.1, "least_direct_gap_with_spin_orbit_eV": 2.1}, "measured": ["Measured on SrTaO2N (tetragonal perovskite, I4/mcm): band gap 2.1 eV (powder, diffuse reflectance).", "Measured on SrTaO2N (perovskite, I4/mcm): optical gap 2.1 eV (powder, from absorption onset wavelength, diffuse reflectance).", "Measured on SrTaO2N (I4/mcm): optical gap 2.1 eV (powder, diffuse reflectance onset)."], "ground_state": {"method": "r²SCAN", "program": "dft", "energy_above_hull_meV_per_atom": 0, "band_gap_eV": 1.49, "band_gap_with_spin_orbit_eV": 1.43, "magnetic_order": "none"}, "run_times": {"this_property": ["HSE06 single point, 2 runs (20 atoms): 21 s (3×3×3 k-mesh) and 34 s (64 k-points) on 16 vCPUs (AMD EPYC).", "HSE06+SOC single point (20 atoms, 3×3×3 k-mesh): 2.2 min on 16 vCPUs (AMD EPYC).", "Together these used 50 vCPU-minutes."]}}